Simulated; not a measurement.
{"formula": "Ca2RuSbO6", "space_group": "P2_1/c", "property": "band gap", "method": {"name": "HSE06, without phonons or spin–orbit coupling", "program": "dft", "known_error": "In our one test on a magnet of a 4d or 5d metal HSE06's gap was about 2 eV wider than the measured one, and in 44 magnetic insulators of 3d metals it missed by 0.7 eV on average."}, "notes": ["Whether the gap is direct is judged in the zone of the magnetic cell, which is twice as large as the crystal's primitive cell and folds its bands.", "Spin–orbit coupling, which is left out, may change this gap.", "An atomic sphere holds only a third to three quarters of a 4d or 5d ion's spin.", "The remaining notes are on the crystal's structure and ground state.", "The magnetic orders were compared without spin–orbit coupling, which is strong on Ru, and can change which is lowest.", "r²SCAN can choose the wrong magnetic order, or give one to a crystal that really has none."], "structure": {"cell": {"a": 5.408, "b": 5.673, "c": 9.338, "beta": 124.3}, "sites": [["Ca", "4e", 0.232, 0.0574, 0.7503], ["Ru", "2a", 0, 0, 0], ["Sb", "2d", 0.5, 0, 0.5], ["O", "4e", 0.152, 0.1901, 0.4503], ["O", "4e", 0.2553, 0.706, 0.4474], ["O", "4e", 0.3544, 0.0382, 0.2516]], "relaxed_in": "r²SCAN", "starting_structure": "a calculated one from the Alexandria database"}, "values": {"band_gap_eV": 2.26, "gap_type": "direct", "least_direct_gap_eV": 2.26, "band_gap_with_spin_orbit_eV": null, "sizes_of_the_largest_moments_within_atomic_spheres_μB": {"Ru": 0.65}}, "ground_state": {"method": "r²SCAN", "program": "dft", "energy_above_hull_meV_per_atom": 62, "band_gap_eV": 0.71, "band_gap_with_spin_orbit_eV": 0.68, "magnetic_order": "antiferromagnetic"}, "notes_on_the_results": {"notes": ["HSE06 with spin–orbit coupling isn't set up here for magnets. The change that the coupling makes in r²SCAN would leave a gap of 2.23 eV, but what it does to this partly filled shell there needn't hold in HSE06."]}, "run_times": {"this_property": ["HSE06 single point with band energies (40 atoms, 18 k-points, bands at 9 k-points, spin-polarised): 1.8 min on 32 vCPUs (AMD EPYC)."]}}